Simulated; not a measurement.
{"formula": "Co3TeO6", "space_group": "R3", "property": "Bader charges", "method": {"name": "r²SCAN+U (U = 2.3 eV on Co), with Bader's analysis of the density", "program": "our DFT code", "known_error": "In our tests on over 100 crystals, our DFT code's and VASP's mean charges of an element differed by 0.01 e in the median, and by about 0.3 e at most, in perchlorates, where our DFT code's match a calculation with all the electrons."}, "notes": ["Sites are numbered by element in the order of the structure's list, and are given only where an element's atoms differ by 0.05 e or more.", "A Bader charge is not an oxidation state: in a salt it's usually smaller, and in an alloy it also counts how the atoms share the space.", "Our own script averages the atoms' charges, and gives any maximum of the density on a bond between two like atoms of a non-metal or metalloid to those atoms.", "The values leave out spin–orbit coupling.", "The remaining notes are on the crystal's structure and ground state.", "In our tests on oxides, the gap in r²SCAN with a U missed measured ones by 0.5 eV on average, and was about as often too wide as too narrow.", "r²SCAN+U can choose the wrong magnetic order, or give one to a crystal that really has none."], "caution": "The crystal's structure or ground state is in some doubt; see the notes after the results.", "values": {"mean_charges_e": {"Co": 1.42, "Te": 3.37, "O": -1.27}, "charges_of_unlike_sites_e": {"Co1": 1.4, "Co2": 1.45, "Co3": 1.42}, "mean_basin_volumes_Å3": {"Co": 9.4, "Te": 8.7, "O": 11.9}}, "structure": {"cell": {"a": 5.208, "c": 13.8}, "sites": [["Co", "3a", 0, 0, 0], ["Co", "3a", 0, 0, 0.2141], ["Co", "3a", 0, 0, 0.4925], ["Te", "3a", 0, 0, 0.7029], ["O", "9b", 0.033, 0.3347, 0.7736], ["O", "9b", 0.0468, 0.6756, 0.2802]], "relaxed_in": "r²SCAN+U (U = 2.3 eV on Co)", "starting_structure": "a calculated one from the Open Quantum Materials Database"}, "ground_state": {"method": "r²SCAN+U", "program": "our DFT code", "energy_above_hull_meV_per_atom": 7, "magnetic_order": "antiferromagnetic", "kind_of_order_is_decided_in_this_method": false}, "notes_on_the_results": {"notes": ["The remaining notes are on the crystal's structure and ground state.", "The crystal lies 7 meV per atom above another structure of this formula, a measured one (COD 2015468) in space group C2/c.", "The magnetic order is undecided, since the lowest states are too close to rank with confidence.", "The gap depends on the order: in r²SCAN+U and on the same k-points, another state, with a net moment of 3.0 μB per formula unit, has a gap that is 0.21 eV narrower."]}, "run_times": {"this_property": ["Our DFT code, r²SCAN+U single point with Bader charges (20 atoms, 196 k-points, spin-polarised): 44 s on 16 vCPUs (AMD EPYC)."]}}